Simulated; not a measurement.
{"subject": "A step of wet etching: the Si–Si bond of SiH(OH)–SiH₂ in the ring SiH(OH)(SiH₂)₄, attacked in water by HO₂⁻, as an oxidant, with 3 further water molecules", "context": "The cluster is a free molecule that stands for one site of amorphous silicon, with no lattice to hold it. The etchant is met in the SC-1 clean. Clusters and etchants are crossed systematically, so this needn't be a workable etch, and one step's rate isn't a film's etch rate.", "cluster_smiles": "O[SiH:1]1[SiH2][SiH2][SiH2][SiH2:2]1", "etchant_smiles": "[O-:3][OH:4]", "numbered_atoms": "1 is the centre, 2 leaves it, and 3 or an atom like it attacks, and parts from 4. Protons on N, O, S and halogens are free to move, so the names are of the starting forms.", "total_charge": -1, "method": {"search": "A learned potential (OrbMol-v2), with a correction for the solvent that we fitted to DFT, searched at random for the complexes, intermediates and saddles, with protons passing directly or by way of the other molecules. It kept only paths on which the named etchant breaks the named bond, though a water may bind the centre too, and which leave the cluster's other bonds whole. So an attack by another of the molecules, on another bond or on a capping group may be faster. Most of that search ran on a quicker network that we taught to copy the potential, which then refined the lowest. All structures are closed shells, so no path by way of radicals, or of the solid's own electrons and holes, was searched.", "structures_and_vibrations": "B3LYP-D4 in PySCF, in a C-PCM continuum of water with SMD's radii (but at least 2 Å for metals), then converged the lowest candidates, followed each saddle downhill to both its ends by relaxations in short steps, and gave the vibrations, by differences of its forces. Its basis is def2-SVP on H to F, and def2-TZVP on heavier atoms without the main groups' f functions, with diffuse functions on N, chalcogens and halogens. Every structure, vibration and energy here is from DFT or beyond. ", "energies": "Final energies are single points by PySCF, in the def2-TZVPD basis with density fitting, in SMD's continuum of water at 25 °C, with SMD18's radii for Br and I and at least 2 Å for each metal. Elements past Kr have def2's scalar-relativistic core potentials, and there is no other relativity, no spin–orbit coupling and no counterpoise correction. The second continuum is C-PCM, with 1.2 times the van der Waals radii (1.32 Å for H, and at least 2.4 Å for metals) and no surface tensions. The values in a vacuum are on the same structures. There most ions with two or more negative charges don't bind their last electrons, which only the basis holds in. CCSD(T) is a composite estimate of its basis limit in a vacuum, with ωB97M-V's solvation energy added: Hartree–Fock in quadruple zeta, MP2's correlation extrapolated from triple and quadruple zeta (both by PySCF), and Psi4's DLPNO-CCSD(T) less its local MP2 in triple zeta, with its normal cut-offs, but for a tight one on pairs and looser ones on triples. The bases are jun-cc-pV(n+d)Z for H, B to F and Al to Cl, cc-pwCVnZ for the d block, and aug-cc-pwCVnZ less its highest diffuse shell for the heavier p block, with core potentials from Cu on. The d block's outer cores and the heavier p block's d shells are correlated, and other cores are frozen. On 14 small reactions of ours, the local approximation was 0.014 eV (0.6% of their mean size) from canonical CCSD(T) on average, and at most 0.04 eV (3%), and bound every complex a little too weakly.", "charges_and_bond_orders": "Charges, Wiberg's bond orders (both in intrinsic atomic orbitals) and frontier levels are ωB97M-V's in SMD. Atoms are numbered by their lines in that point's own structure, and angles are in degrees.", "free_energies": "A free energy adds to each method's energy the zero-point and thermal terms of a rigid rotor and harmonic oscillator, with Grimme's free-rotor entropy for soft modes, at 1 mol/L. Each state is the lowest arrangement that was found for it, with no symmetry number or entropy of conformers, so values are for one bond. Changes of conformer and of hydrogen bonds, the moves of protons away from an intermediate's centre or within the reactants' and products' complexes, and a metal's uptake of water are all taken to be fast.", "barriers_and_rates": "The barrier is the largest rise in free energy along the path, from the separate reactants, their complex, or any intermediate that is reached before that rise's top. B3LYP-D4, with estimated thermal terms, judges which minima off the path are so reached. But where such a minimum seemed deep enough to raise the barrier, and its way in lay within about 30 kJ/mol of that top, ωB97M-V at 25 °C settles it for all methods. Every method's barrier is along the path that is lowest by ωB97M-V, which needn't be its own lowest. Rates are Eyring's, with no tunnelling or recrossing. The continuum is that of pure water at 25 °C at every temperature, which is a rough stand-in for a hot or concentrated bath, and its own entropy is counted in the energy. Bringing molecules together costs a gas's entropy here, so a barrier from the separate reactants probably grows too fast with temperature, by roughly 15 kJ/mol in 100 K, and these rates give no reliable activation energy."}, "known_errors": "These calculations missed their check against measurements, in every method. On 31 measured rates of molecules in water, ωB97M-V's barriers are 13 kJ/mol (17%) off on average, which is over a hundredfold in rate. It orders 49 of 53 clearly different pairs of molecules' rates rightly, but its differences are about as far off as the measured ones are large. Against 19 etch rates of Si, Ge and their compounds, each taken as one site's barrier, it's 27 kJ/mol (30%) off, and orders only 16 of 21 clear pairs rightly, so it doesn't predict selectivities. Its 22 activation energies are 30 kJ/mol (51%) too low on average. No molecule tested an oxidation, fluoride's attack on Si, or any bond of Si or Ge but Si–O, and nothing tested HfO₂, ZrO₂, a low-k film or any III–V compound but AlN. For Si–Si and Si–H bonds, ωB97M-V's barriers are 4 kJ/mol (5%) off on average against five etch rates of silicon, in baths with no oxidant. In our oxidations by peroxides, ωB97M-V is on average 14 kJ/mol (about 12% of the barrier) above CCSD(T) at 100 highest saddles whose O–O is over 1.7 Å, by up to 49, but on average level with it at 292 shorter ones. So a barrier with a long O–O is probably too high, and its choice between two mechanisms with unlike O–O lengths is unreliable. The products' complex is the lowest oxidised form that was found, which may lie further steps beyond the last saddle. In our own tests, three new searches in place of the one, with an earlier and less thorough way of following them up, moved 102 barriers by 4 kJ/mol (6%) on average, 13 of them by over 10, and by at most 26. Converging and vibrating the structures again in a triple-zeta basis on every atom moved 21 smaller cases' barriers by 1.2 kJ/mol (1.4%) on average, and by at most 4. The forces leave out the grid's response. Adding it, on a finer grid, moved 34 structures' free energies by 0.3 kJ/mol on average (0.4% of a typical barrier), and by at most 3.", "separate_reactants": {"about": "The zero of every level is the cluster alone at 1 mol/L, and the etchant together with its waters at 1 mol/L, each in the continuum. The etchant's waters are arranged as in a further search, for forms with fewer hydrogen bonds, whose softer vibrations lower the free energy. ", "cluster": {"centre": "Si2", "centre's_charge": 0.72, "centre's_neighbours": [{"atoms": "Si2–Si6", "group": "SiH₂(Si), which leaves", "length_ang": 2.358, "bond_order": 0.95, "charge": 0.17}, {"atoms": "Si2–O1", "group": "OH", "length_ang": 1.673, "bond_order": 0.75, "charge": -0.9, "hydrogen_bonds_accepted": 0, "angle_from_the_leaving_atom": 116}, {"atoms": "Si2–Si3", "group": "SiH₂(Si)", "length_ang": 2.361, "bond_order": 0.95, "charge": 0.16, "angle_from_the_leaving_atom": 103}, {"atoms": "Si2–H8", "group": "H", "length_ang": 1.486, "bond_order": 0.93, "charge": -0.14, "angle_from_the_leaving_atom": 109}], "highest_filled_eV": -8.908, "lowest_empty_eV": 0.419}, "etchant_with_its_waters": {"molecules": "HO₂⁻ + 3 H₂O", "highest_filled_eV": -8.871, "imaginary_modes_counted_as_real_per_cm": ["54i"]}}, "mechanism": "oxidation in several steps", "lowest_path_found": [{"point": "the reactants' complex", "molecules": "Si₅H₉O⁻ + H₂O₂ + 3 H₂O", "free_energy_at_25_C_kJ_per_mol": {"ωB97M-V": -1.0, "PBE0-D3(BJ)": -3.6, "r²SCAN-D4": -7.0, "LC-ωPBE-D3(BJ)": 2.5, "ωB97M-V in C-PCM": -6.6}, "energy_without_thermal_terms_by_ωB97M-V_kJ_per_mol": -74.4, "centre": "Si2", "centre's_charge": 0.74, "centre's_neighbours": [{"atoms": "Si2–Si6", "group": "SiH₂(Si), which leaves", "length_ang": 2.369, "bond_order": 0.93, "charge": 0.13}, {"atoms": "Si2–O1", "group": "O", "length_ang": 1.621, "bond_order": 0.89, "charge": -1.01, "hydrogen_bonds_accepted": 3, "angle_from_the_leaving_atom": 113}, {"atoms": "Si2–Si3", "group": "SiH₂(Si)", "length_ang": 2.37, "bond_order": 0.93, "charge": 0.14, "angle_from_the_leaving_atom": 99}, {"atoms": "Si2–H13", "group": "H", "length_ang": 1.5, "bond_order": 0.88, "charge": -0.18, "angle_from_the_leaving_atom": 109}], "imaginary_modes_counted_as_real_per_cm": ["31i"]}, {"point": "saddle 1", "what": "Between the two ends of its descents, Si2–O7 forms.", "unstable_mode_per_cm": "93i", "that_mode_mostly_changes": ["Si2–O7"], "free_energy_at_25_C_kJ_per_mol": {"ωB97M-V": 24.9, "PBE0-D3(BJ)": 30.1, "r²SCAN-D4": 22.6, "LC-ωPBE-D3(BJ)": 35.1, "ωB97M-V in C-PCM": 18.6}, "energy_without_thermal_terms_by_ωB97M-V_kJ_per_mol": -57.1, "centre": "Si2", "centre's_charge": 0.77, "centre's_neighbours": [{"atoms": "Si2–Si6", "group": "SiH₂(Si), which leaves", "length_ang": 2.359, "bond_order": 0.92, "charge": 0.16}, {"atoms": "Si2–O1", "group": "OH", "length_ang": 1.681, "bond_order": 0.74, "charge": -0.93, "hydrogen_bonds_accepted": 0, "angle_from_the_leaving_atom": 123}, {"atoms": "Si2–Si3", "group": "SiH₂(Si)", "length_ang": 2.351, "bond_order": 0.93, "charge": 0.17, "angle_from_the_leaving_atom": 108}, {"atoms": "Si2–O7", "group": "O(O)", "length_ang": 2.263, "bond_order": 0.2, "charge": -0.59, "hydrogen_bonds_accepted": 1, "angle_from_the_leaving_atom": 78}, {"atoms": "Si2–H13", "group": "H", "length_ang": 1.521, "bond_order": 0.82, "charge": -0.24, "angle_from_the_leaving_atom": 101}], "other_imaginary_modes_counted_as_real_per_cm": ["19i"]}, {"point": "intermediate 1", "what": "an adduct", "molecules": "Si₅H₁₁O₃⁻ + 3 H₂O", "free_energy_at_25_C_kJ_per_mol": {"ωB97M-V": 2.8, "PBE0-D3(BJ)": 9.4, "r²SCAN-D4": 0.5, "LC-ωPBE-D3(BJ)": 13.2, "ωB97M-V in C-PCM": -2.8}, "energy_without_thermal_terms_by_ωB97M-V_kJ_per_mol": -74.8, "centre": "Si2", "centre's_charge": 0.8, "centre's_neighbours": [{"atoms": "Si2–Si6", "group": "SiH₂(Si), which leaves", "length_ang": 2.353, "bond_order": 0.92, "charge": 0.14}, {"atoms": "Si2–O1", "group": "OH", "length_ang": 1.721, "bond_order": 0.65, "charge": -0.87, "hydrogen_bonds_accepted": 1, "angle_from_the_leaving_atom": 121}, {"atoms": "Si2–Si3", "group": "SiH₂(Si)", "length_ang": 2.373, "bond_order": 0.89, "charge": 0.15, "angle_from_the_leaving_atom": 109}, {"atoms": "Si2–O8", "group": "O(O)", "length_ang": 1.865, "bond_order": 0.41, "charge": -0.52, "hydrogen_bonds_accepted": 2, "angle_from_the_leaving_atom": 97}, {"atoms": "Si2–H13", "group": "H", "length_ang": 1.56, "bond_order": 0.74, "charge": -0.27, "angle_from_the_leaving_atom": 90}]}, {"point": "saddle 2", "what": "Between the two ends of its descents, Si6–O7 forms, Si2–Si6 breaks, O7–O8 breaks and H12 moves from O1 to O8.", "unstable_mode_per_cm": "208i", "that_mode_mostly_changes": ["O7–O8", "Si6–O7"], "free_energy_at_25_C_kJ_per_mol": {"ωB97M-V": 19.0, "PBE0-D3(BJ)": 13.7, "r²SCAN-D4": -6.3, "LC-ωPBE-D3(BJ)": 43.2, "ωB97M-V in C-PCM": 10.7}, "energy_without_thermal_terms_by_ωB97M-V_kJ_per_mol": -59.9, "centre": "Si2", "centre's_charge": 0.96, "centre's_neighbours": [{"atoms": "Si2–Si6", "group": "SiH₂(Si), which leaves", "length_ang": 2.542, "bond_order": 0.64, "charge": 0.07}, {"atoms": "Si2–O1", "group": "OH", "length_ang": 1.744, "bond_order": 0.56, "charge": -0.92, "hydrogen_bonds_accepted": 1, "angle_from_the_leaving_atom": 163}, {"atoms": "Si2–Si3", "group": "SiH₂(Si)", "length_ang": 2.375, "bond_order": 0.89, "charge": 0.1, "angle_from_the_leaving_atom": 87}, {"atoms": "Si2–O7", "group": "O(O)", "length_ang": 1.74, "bond_order": 0.62, "charge": -0.58, "hydrogen_bonds_accepted": 0, "angle_from_the_leaving_atom": 70}, {"atoms": "Si2–H13", "group": "H", "length_ang": 1.498, "bond_order": 0.84, "charge": -0.22, "angle_from_the_leaving_atom": 94}], "other_changing_bonds": [{"atoms": "Si6–O7", "length_ang": 2.557, "bond_order": 0.13}, {"atoms": "O7–O8", "length_ang": 1.566, "bond_order": 0.87}], "other_imaginary_modes_counted_as_real_per_cm": ["34i"]}, {"point": "the products' complex", "molecules": "Si₅H₉O₂⁻ + 4 H₂O", "free_energy_at_25_C_kJ_per_mol": {"ωB97M-V": -525.6, "PBE0-D3(BJ)": -501.5, "r²SCAN-D4": -517.2, "LC-ωPBE-D3(BJ)": -512.3, "ωB97M-V in C-PCM": -529.0}, "energy_without_thermal_terms_by_ωB97M-V_kJ_per_mol": -604.1, "centre": "Si2", "centre's_charge": 1.24, "centre's_neighbours": [{"atoms": "Si2–Si6", "group": "SiH₂(O)(Si), which leaves", "length_ang": 3.13, "bond_order": 0, "charge": 0.87}, {"atoms": "Si2–O1", "group": "O", "length_ang": 1.6, "bond_order": 0.93, "charge": -1.03, "hydrogen_bonds_accepted": 3}, {"atoms": "Si2–Si3", "group": "SiH₂(Si)", "length_ang": 2.365, "bond_order": 0.89, "charge": 0.1}, {"atoms": "Si2–O7", "group": "O(Si)", "length_ang": 1.671, "bond_order": 0.68, "charge": -1.02, "hydrogen_bonds_accepted": 0}, {"atoms": "Si2–H13", "group": "H", "length_ang": 1.493, "bond_order": 0.85, "charge": -0.21}]}], "barrier": {"at_25_C_kJ_per_mol": {"ωB97M-V": 25.8, "PBE0-D3(BJ)": 33.7, "r²SCAN-D4": 29.6, "LC-ωPBE-D3(BJ)": 43.2, "ωB97M-V in C-PCM": 25.2}, "range_over_the_methods_kJ_per_mol": 18.0, "that_range_as_percent_of_ωB97M-V's_barrier": 70, "by_ωB97M-V_it_runs": "from the reactants' complex to saddle 1", "its_parts_by_ωB97M-V_kJ_per_mol": {"energy_in_a_vacuum": 3.7, "the_continuum": 13.6, "zero_point_energy": 1.9, "thermal_enthalpy": -3.9, "minus_T_times_entropy": 10.4}, "the_same_rise_by_the_structures'_B3LYP-D4_kJ_per_mol": 42.0}, "rates": [{"celsius": 25, "barrier_by_ωB97M-V_kJ_per_mol": 25.8, "log10_of_the_rate_per_second_with_1_mol_per_L_of_etchant": {"ωB97M-V": 8.3, "PBE0-D3(BJ)": 6.9, "r²SCAN-D4": 7.6, "LC-ωPBE-D3(BJ)": 5.2, "ωB97M-V in C-PCM": 8.4}, "log10_of_the_dilute_rate_constant_from_the_separate_reactants_by_ωB97M-V_L_per_mol_s": 8.4}, {"celsius": 80, "barrier_by_ωB97M-V_kJ_per_mol": 37.6, "log10_of_the_rate_per_second_with_1_mol_per_L_of_etchant": {"ωB97M-V": 7.3, "PBE0-D3(BJ)": 6.5, "r²SCAN-D4": 7.6, "LC-ωPBE-D3(BJ)": 4.6, "ωB97M-V in C-PCM": 8.2}}], "net_reaction": {"about": "That bond's reaction with the neutral reagent, between separate molecules in the continuum with no explicit water, each at 1 mol/L but for water, which is pure. The path's own products may differ from these, as by taking up water. Against eight measured equilibria, ωB97M-V's net reactions are 28 kJ/mol (109%) too favourable for the four in which HF replaces a borate's OH, and 6 (47%) off on average for the rest.", "smiles": "OO + O[SiH]1[SiH2][SiH2][SiH2][SiH2]1 >> O + O[SiH]1O[SiH2][SiH2][SiH2][SiH2]1", "free_energy_at_25_C_kJ_per_mol": {"ωB97M-V": -524.8, "PBE0-D3(BJ)": -497.8, "r²SCAN-D4": -512.8, "LC-ωPBE-D3(BJ)": -515.1, "CCSD(T)": -532.2, "ωB97M-V in C-PCM": -526.8}, "energy_without_thermal_terms_by_ωB97M-V_kJ_per_mol": -544.4}, "other_saddles_or_held_points": {"about": "These are the structures' own B3LYP-D4 energies, with no thermal terms, above the reactants' complex. None is on the paths above.", "list": [{"between": ["the reactants' complex", "an intermediate with the bond whole"], "is_a_saddle": true, "energy_kJ_per_mol": 35.4, "changing_bonds_ang": ["Si–O 2.52"]}, {"between": ["intermediate 1", "an intermediate with the bond whole"], "is_a_saddle": true, "energy_kJ_per_mol": 49.5, "changing_bonds_ang": ["Si–O 3.02", "Si–O 2.31"]}, {"between": ["the products' complex", "an intermediate with the bond whole"], "is_a_saddle": true, "energy_kJ_per_mol": 58.9, "changing_bonds_ang": ["Si–Si 2.41", "Si–O 2.67", "O–O 1.66"]}]}, "starts_in_the_search": 9027, "series": ["SiH(OH) in a ring of SiH₂, in which what changes is the ring's size", "SiH(OH)–SiH₂ in the ring SiH(OH)(SiH₂)₄ with each etchant"], "structures_ang": {"the separate cluster": ["O -2.512 -1.367 1.590", "Si -0.971 -0.918 1.117", "Si -0.404 -1.498 -1.100", "Si 1.392 -0.067 -1.670", "Si 1.587 1.478 0.109", "Si -0.496 1.389 1.199", "H -3.261 -1.011 1.086", "H -0.074 -1.629 2.065", "H -0.056 -2.937 -1.262", "H -1.563 -1.199 -1.987", "H 1.082 0.646 -2.940", "H 2.658 -0.825 -1.863", "H 1.958 2.842 -0.355", "H 2.640 1.004 1.049", "H -0.473 1.961 2.572", "H -1.506 2.131 0.392"], "the reactants' complex": ["O -0.124 0.153 -1.698", "Si 0.130 1.543 -0.904", "Si 2.094 1.578 0.423", "Si 1.553 0.511 2.457", "Si -0.811 0.527 2.563", "Si -1.476 1.931 0.794", "O 1.634 -1.725 -1.652", "O 1.960 -1.749 -0.243", "O -0.250 -3.038 0.631", "O -1.961 -1.476 -0.775", "O -0.793 0.144 -4.268", "H 0.961 -0.959 -1.703", "H 0.160 2.723 -1.828", "H 3.324 1.031 -0.212", "H 2.379 3.007 0.763", "H 2.105 1.269 3.617", "H 2.081 -0.876 2.548", "H -1.295 0.996 3.893", "H -1.337 -0.852 2.364", "H -1.353 3.338 1.280", "H -2.896 1.717 0.394", "H 1.189 -2.247 0.146", "H -0.421 -2.860 1.568", "H -0.935 -2.507 0.142", "H -1.284 -0.838 -1.163", "H -2.357 -1.924 -1.538", "H -1.722 0.412 -4.302", "H -0.556 0.171 -3.296"], "saddle 1": ["O 1.340 -3.004 0.905", "Si 0.726 -2.341 -0.512", "Si -1.515 -1.634 -0.590", "Si -1.519 0.520 -1.540", "Si 0.567 0.814 -2.611", "Si 1.991 -0.949 -1.935", "O 0.829 -0.416 0.674", "O 1.016 -0.667 2.103", "O -1.390 0.165 3.071", "O -1.046 2.719 2.138", "O 1.292 2.139 0.886", "H 1.332 -2.333 1.625", "H 0.710 -3.641 -1.300", "H -2.132 -1.591 0.768", "H -2.405 -2.516 -1.410", "H -1.699 1.566 -0.497", "H -2.627 0.703 -2.524", "H 0.379 0.796 -4.091", "H 1.139 2.149 -2.268", "H 2.447 -1.655 -3.173", "H 3.218 -0.398 -1.293", "H 0.128 -0.439 2.485", "H -2.076 -0.263 2.536", "H -1.348 1.097 2.736", "H -0.199 2.574 1.638", "H -1.706 2.906 1.454", "H 1.408 2.547 0.016", "H 1.141 1.152 0.712"], "intermediate 1": ["O -0.885 -1.753 1.636", "Si -0.495 -0.917 0.184", "Si 1.630 -0.419 -0.748", "Si 1.091 0.324 -2.926", "Si -1.165 -0.232 -3.311", "Si -2.184 -0.033 -1.196", "O -1.383 0.840 2.183", "O -0.266 0.582 1.270", "O 1.810 0.898 2.992", "O 0.064 3.000 0.001", "O 1.099 -1.769 3.629", "H -1.189 -2.661 1.489", "H -0.494 -2.232 -0.655", "H 2.505 0.606 -0.105", "H 2.444 -1.666 -0.844", "H 1.197 1.811 -2.949", "H 2.001 -0.192 -3.989", "H -1.258 -1.638 -3.797", "H -1.768 0.631 -4.367", "H -3.444 -0.835 -1.176", "H -2.580 1.392 -0.983", "H 1.092 0.820 2.313", "H 2.628 0.956 2.477", "H 1.460 -0.865 3.508", "H -0.073 2.132 0.449", "H -0.698 3.090 -0.590", "H 0.390 -1.817 2.951", "H -1.529 -0.054 2.552"], "saddle 2": ["O 1.117 0.877 2.072", "Si -0.473 1.201 1.435", "Si -1.240 -1.045 1.350", "Si -1.518 -1.663 -0.906", "Si -2.171 0.354 -1.949", "Si -2.407 1.790 -0.107", "O 0.111 2.174 0.116", "O 1.649 2.461 0.054", "O 2.490 -1.418 1.890", "O 2.111 0.677 -1.948", "O 2.581 -1.758 -0.807", "H 1.762 1.452 1.608", "H -1.053 1.920 2.614", "H -0.466 -2.076 2.107", "H -2.624 -1.067 1.917", "H -2.555 -2.725 -1.058", "H -0.263 -2.211 -1.496", "H -1.050 0.808 -2.827", "H -3.350 0.141 -2.842", "H -3.724 1.411 0.515", "H -2.619 3.199 -0.571", "H 1.884 1.834 -0.682", "H 1.935 -0.597 2.002", "H 1.993 -2.121 2.335", "H 2.257 -0.216 -1.539", "H 1.265 0.601 -2.416", "H 1.834 -2.327 -1.050", "H 2.525 -1.675 0.181"], "the products' complex": ["O -0.247 0.844 1.149", "Si 0.021 -0.660 1.627", "Si -1.559 -2.138 0.671", "Si -1.010 -2.330 -1.607", "Si 1.257 -2.943 -1.661", "Si 2.404 -1.459 -0.238", "O 1.515 -1.224 1.134", "O 1.655 2.511 0.369", "O -1.983 1.587 -0.687", "O -0.463 3.963 -0.799", "O -1.140 2.878 2.633", "H -1.078 3.198 -0.840", "H 0.068 -0.796 3.112", "H -1.467 -3.503 1.268", "H -2.965 -1.674 0.844", "H -1.863 -3.299 -2.351", "H -1.154 -1.002 -2.268", "H 1.392 -4.332 -1.136", "H 1.833 -2.914 -3.035", "H 2.626 -0.160 -0.931", "H 3.730 -1.988 0.174", "H 0.985 1.827 0.673", "H -1.331 1.237 -0.007", "H -1.834 1.047 -1.477", "H 0.353 3.562 -0.426", "H 2.187 2.056 -0.300", "H -1.123 3.614 2.004", "H -0.809 2.098 2.105"]}, "run_times": ["search by a learned potential (OrbMol-v2) plus a model of solvation (28 atoms): 884 s on 32 vCPUs (AMD EPYC).", "convergence of saddles, with the descents to their ends, by B3LYP-D4 in C-PCM water, in PySCF, 5 runs (28 atoms): 686 to 1,457 s each on 16 vCPUs (AMD EPYC, Intel Xeon).", "relaxation of the lowest candidates by B3LYP-D4 in C-PCM water, in PySCF, 3 runs (28 atoms): 467 to 627 s each on 16 vCPUs (AMD EPYC).", "vibrations by B3LYP-D4 in C-PCM water, in PySCF, 5 runs (28 atoms): 511 to 814 s each on 32 vCPUs (AMD EPYC, Intel Xeon).", "def2-TZVPD single points in PySCF, in four functionals in SMD water, and in ωB97M-V also in C-PCM and a vacuum, 13 runs (3 to 28 atoms): 18 to 2,532 s each on 4 vCPUs (AMD EPYC, Intel Xeon).", "search by a learned potential (OrbMol-v2) plus a model of solvation, 3 runs (12 to 17 atoms): 167 to 329 s each on 16 vCPUs (AMD EPYC).", "relaxation of the lowest candidates by B3LYP-D4 in C-PCM water, in PySCF, 2 runs (16 to 17 atoms): 203 to 217 s each on 8 vCPUs (AMD EPYC).", "vibrations by B3LYP-D4 in C-PCM water, in PySCF, 2 runs (16 to 17 atoms): 179 to 190 s each on 16 vCPUs (AMD EPYC).", "relaxation of the lowest candidates by B3LYP-D4 in C-PCM water, in PySCF, 3 runs (3 to 12 atoms): 17 to 139 s each on 4 vCPUs (AMD EPYC).", "vibrations by B3LYP-D4 in C-PCM water, in PySCF, 3 runs (3 to 12 atoms): 7 to 170 s each on 4 vCPUs (AMD EPYC).", "search by a learned potential (OrbMol-v2) plus a model of solvation, 2 runs (3 to 4 atoms): 10 to 60 s each on 4 vCPUs (AMD EPYC)."]}